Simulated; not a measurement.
{"formula": "RbYSe2", "space_group": "P6_3/mmc", "property": "electric field gradients and quadrupole couplings", "method": {"name": "r²SCAN+rVV10", "program": "dft", "known_error": "In our tests on 74 crystals, 83 quadrupole couplings of various elements lay typically 10% from the measured ones, and within 25% four times in five, though small ones can be far off."}, "notes": ["The gradients are for atoms at rest. Vzz is the tensor's principal value of largest size. A coupling is the size of eQVzz/h, for the isotope's tabulated quadrupole moment Q (Stone, IAEA, INDC(NDS)-0833, 2021).", "The remaining notes are on the crystal's structure and ground state.", "The gap in r²SCAN+rVV10 is typically 20 to 30% too narrow, by our tests."], "structure": {"cell": {"a": 4.195, "c": 15.813}, "sites": [["Rb", "2c", "1/3", "2/3", 0.25], ["Y", "2a", 0, 0, 0], ["Se", "4f", "1/3", "2/3", 0.5989]], "relaxed_in": "r²SCAN+rVV10", "starting_structure": "a calculated one from the Alexandria database"}, "values": {"sites": {"Rb": {"Vzz_1e21_V_per_m2": -5.97, "asymmetry": 0.0, "Vzz_axis": "along c", "isotope": "87Rb", "quadrupole_coupling_size_MHz": 19.3, "highest_NQR_line_MHz": 9.63}, "Y": {"Vzz_1e21_V_per_m2": 1.27, "asymmetry": 0.0}, "Se": {"Vzz_1e21_V_per_m2": -0.33, "asymmetry": 0.0}}}, "ground_state": {"method": "r²SCAN+rVV10", "program": "dft", "energy_above_hull_meV_per_atom": 0, "magnetic_order": "none"}, "run_times": {"this_property": ["r²SCAN+rVV10 single point with electric field gradients (8 atoms, 243 k-points): 19 s on 4 vCPUs (Intel Xeon)."]}}